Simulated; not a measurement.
{"formula": "RbIrO4", "space_group": "C2/c", "property": "relaxed structure and formation energy", "method": {"name": "r²SCAN", "program": "our DFT code", "known_error": "On oxides and halides in our tests, it missed measured formation enthalpies by 0.07 eV per atom and volumes by 1% on average. Its competing phases and elements may have used any of our builds. Put on one zero, their energies agreed within 0.13 meV per atom in nine of ten, but about one magnetic run in fifty ended in another state."}, "notes": ["A learned potential took the relaxation's first steps, and DFT finished it. No distortion of lower symmetry was looked for, except any that an order of spins or orbitals brings, so the crystal may be unstable against one.", "The values with spin–orbit coupling rest on a further run, with no atom moved. All the others leave it out. In our tests on six compounds, our DFT code and VASP differed by 0.01 eV per atom on average in the coupling's effect on the formation energy.", "The hull is built from a list of measured and predicted phases of these elements, in the same method. Most of those were relaxed by a learned potential and then loosely by DFT, which in a few left the potential's cell as it was.", "In our tests the cohesive energies of 22 transition metals missed by 0.4 eV per atom on average, and a compound carries its elements' errors in proportion.", "A label such as O1 counts that element's sites, in the structure's order.", "The formation energy is relative to bcc Rb, fcc Ir and O₂ molecules.", "Our list of phases has no other structure of this formula, so none was compared."], "caution": "Some of these results are doubtful; see the notes after them.", "values": {"formation_energy_eV_per_atom": -0.984, "energy_above_hull_meV_per_atom": 21, "cohesive_energy_eV_per_atom": 4.19, "band_gap_eV": 0.75, "gap_is_direct": false, "least_direct_gap_eV": 0.78, "density_g_per_cm3": 5.2, "volume_Å3_per_atom": 18.19, "magnetic_order": "none", "formation_energy_with_spin_orbit_eV_per_atom": -0.997, "band_gap_with_spin_orbit_eV": 0.8, "least_direct_gap_with_spin_orbit_eV": 0.82, "dimensions_of_bonding": 3, "is_polar": false, "nearest_neighbours_Å": {"Ir–O": 1.75, "Rb–O": 2.9}, "neighbours": {"Rb": "8 O at 2.90 to 3.26 Å [2 more O at 3.64 Å]", "Ir": "6 O (2 at 1.75, 2 at 1.88 and 2 at 2.13 Å) [IrO₆ octahedron, uneven bonds, angles 79 to 107°]", "O1": "2 Ir at 1.88 and 2.13 Å (101° apart) and 2 Rb at 2.93 and 3.26 Å", "O2": "1 Ir at 1.75 Å and 2 Rb at 2.90 and 2.94 Å"}, "shortest_distances_of_other_pairs_Å": {"Ir–Ir": 3.1, "Rb–Ir": 3.64}, "lowest_mixture_of_other_formulas": [{"formula": "RbIr2O6", "space_group": "Fd-3m", "share_of_atoms": 0.5, "formation_energy_eV_per_atom": -1.016, "structure_is_from": "OQMD"}, {"formula": "Rb4Ir2O9", "space_group": "P-1", "share_of_atoms": 0.417, "formation_energy_eV_per_atom": -1.188, "structure_is_from": "our own calculations"}, {"formula": "O2", "space_group": "C2/m", "share_of_atoms": 0.083, "formation_energy_eV_per_atom": -0.028, "structure_is_from": "the Materials Project"}], "energy_above_that_mixture_meV_per_atom": 21}, "structure": {"cell": {"a": 6.754, "b": 10.951, "c": 6.206, "beta": 107.94}, "sites": [["Rb", "4e", 0, 0.168, 0.25], ["Ir", "4e", 0, 0.5005, 0.25], ["O", "8f", 0.0038, 0.3849, 0.5266], ["O", "8f", 0.2359, 0.0375, 0.6627]], "relaxed_in": "r²SCAN", "before_relaxation": {"source": "a calculated one from the Alexandria database", "space_group": "C2/c", "cell": {"a": 7.19, "b": 10.94, "c": 6.274, "beta": 108.44}, "sites": [["Rb", "4e", 0, 0.1611, 0.25], ["Ir", "4e", 0, 0.5012, 0.25], ["O", "8f", 0.0033, 0.3834, 0.5231], ["O", "8f", 0.2453, 0.035, 0.6586]]}}, "notes_on_the_results": {"notes": ["Through its 6 O, Ir shares edges with 2 Ir. That count leaves out Rb.", "No moments survive from a start with parallel spins.", "The band gap is indirect, from a point near k = (0.01, 1, −0.38) to a point near k = (0.07, 1, −0.21). At their nearest, the two edges' k-points lie 0.21 Å⁻¹ apart. The least direct gap lies at a point near k = (0.08, 1, −0.36). Here k is in the reciprocal axes of the conventional cell.", "In our tests on compounds of Rh, Ir, Pd, Pt or Au with oxygen or a halogen, so narrow a gap in r²SCAN was typically 45 to 65% narrower than HSE06's, which may itself be too wide."]}, "run_times": {"relaxation_and_ground_state": ["The learned potential PET-MAD, first guess at the structure, which DFT may not use (12 atoms): 17 s on 4 vCPUs (AMD EPYC).", "Our DFT code, r²SCAN single point, 4 runs (12 atoms): from 9 s (60 k-points) to 24 s (48 k-points, spin-polarised) on 4 vCPUs (Intel Xeon), summing to 74 s.", "Our DFT code, r²SCAN relaxation (12 atoms, 96 k-points, 7 steps): 13 s on 16 vCPUs (Intel Xeon).", "Our DFT code, r²SCAN single point with band energies, 2 runs (12 atoms, 5×5×5 k-mesh): 11 s (bands at 78 k-points) and 20 s (bands at 195 k-points) on 16 vCPUs (Intel Xeon).", "Our DFT code, r²SCAN single point with band energies (12 atoms, 5×5×5 k-mesh, bands at 11 k-points): 14 s on 4 vCPUs (Intel Xeon).", "Our DFT code, r²SCAN+SOC single point with band energies (12 atoms, 60 k-points, bands at 14 k-points): 6 s on 16 vCPUs (AMD EPYC).", "Together these used 20 vCPU-minutes."]}}